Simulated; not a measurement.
{"formula": "Rb4BeO3", "space_group": "P-1", "property": "relaxed structure and formation energy", "method": {"name": "r²SCAN", "program": "dft", "known_error": "On oxides and halides in our tests, it missed measured formation enthalpies by 0.07 eV per atom and volumes by 1% on average. Its competing phases and elements may have used any of our builds. Put on one zero, their energies agreed within 0.13 meV per atom in nine of ten, but about one magnetic run in fifty ended in another state."}, "notes": ["A learned potential took the relaxation's first steps, and DFT finished it. No distortion of lower symmetry was looked for, except any that an order of spins or orbitals brings, so the crystal may be unstable against one.", "The hull is built from a list of measured and predicted phases of these elements, in the same method. Most of those were relaxed by a learned potential and then loosely by DFT, which in a few left the potential's cell as it was.", "A label such as Rb1 counts that element's sites, in the structure's order.", "The formation energy is relative to bcc Rb, hcp Be and O₂ molecules.", "Our list of phases has no other structure of this formula, so none was compared.", "The gap in r²SCAN is typically 20 to 30% too narrow, by our tests."], "values": {"formation_energy_eV_per_atom": -1.643, "energy_above_hull_meV_per_atom": 0, "cohesive_energy_eV_per_atom": 3.56, "band_gap_eV": 2.29, "gap_is_direct": true, "least_direct_gap_eV": 2.29, "density_g_per_cm3": 4.09, "volume_Å3_per_atom": 20.26, "magnetic_order": "none", "dimensions_of_bonding": 3, "is_polar": false, "nearest_neighbours_Å": {"Be–O": 1.58, "Rb–O": 2.73}, "neighbours": {"Rb1": "5 O at 2.78 to 3.13 Å", "Rb2": "4 O (1 at 2.73, 2 at 2.78 and 1 at 2.87 Å) [RbO₄, all to one side, with angles of 60 to 148°]", "Rb3": "4 O (3 at 2.75 to 2.83 and 1 at 3.30 Å) and 2 Be at 3.08 and 3.14 Å [RbO₄, with angles of 60 to 143°; 1 more O at 3.44 Å]", "Rb4": "6 O at 2.85 to 3.29 Å and 2 Be at 3.27 and 3.31 Å", "Be": "3 O (2 at 1.58 and 1 at 1.59 Å) [BeO₃ trigonal plane]", "O1 and O2": "1 Be at 1.58 Å and 6 Rb at 2.76 to 3.13 Å", "O3": "1 Be at 1.59 Å and 7 Rb (4 at 2.73 to 2.87 and 3 at 3.25 to 3.30 Å)"}, "shortest_distances_of_other_pairs_Å": {"Rb–Rb": 3.21}, "lowest_mixture_of_other_formulas": [{"formula": "Rb2BeO2", "space_group": "P2_1/c", "share_of_atoms": 0.625, "formation_energy_eV_per_atom": -1.959, "structure_is_by_analogy": true}, {"formula": "Rb2O", "space_group": "Fm-3m", "share_of_atoms": 0.375, "formation_energy_eV_per_atom": -1.059, "structure_is_from": "the Materials Project"}], "energy_above_that_mixture_meV_per_atom": -21}, "structure": {"cell": {"a": 6.551, "b": 6.576, "c": 8.703, "alpha": 71.66, "beta": 78.11, "gamma": 66.19}, "sites": [["Rb", "2i", 0.1395, 0.2931, 0.1394], ["Rb", "2i", 0.2551, 0.9679, 0.605], ["Rb", "2i", 0.2767, 0.5556, 0.4032], ["Rb", "2i", 0.3027, 0.8029, 0.0029], ["Be", "2i", 0.3095, 0.3052, 0.7669], ["O", "2i", 0.0761, 0.2756, 0.7985], ["O", "2i", 0.328, 0.5217, 0.7971], ["O", "2i", 0.4742, 0.8789, 0.2987]], "relaxed_in": "r²SCAN", "before_relaxation": {"source": "a guess, made by putting other elements into another crystal's structure, and relaxing or resizing it with learned potentials", "space_group": "P-1", "cell": {"a": 6.544, "b": 6.573, "c": 8.74, "alpha": 71.76, "beta": 78.26, "gamma": 66.01}, "sites": [["Rb", "2i", 0.1416, 0.2943, 0.1393], ["Rb", "2i", 0.2532, 0.966, 0.607], ["Rb", "2i", 0.2787, 0.5539, 0.3991], ["Rb", "2i", 0.301, 0.804, 0.0027], ["Be", "2i", 0.3104, 0.3032, 0.7669], ["O", "2i", 0.0781, 0.2708, 0.8005], ["O", "2i", 0.3289, 0.5172, 0.8011], ["O", "2i", 0.4733, 0.8774, 0.3034]]}}, "notes_on_the_results": {"notes": ["The relaxed crystal is itself among the listed phases, one built by analogy with a form of Cs₄FeO₃.", "No moments survive from a start with parallel spins.", "The band gap is direct, at Γ."]}, "run_times": {"relaxation_and_ground_state": ["The learned potential PET-MAD, first guess at the structure, which DFT may not use (16 atoms): 14 s on 4 vCPUs (AMD EPYC).", "r²SCAN single point, 2 runs (16 atoms): 10 s (140 k-points) and 11 s (32 k-points, spin-polarised) on 16 vCPUs (AMD EPYC).", "r²SCAN relaxation (16 atoms, 32 k-points, 5 steps): 11 s on 16 vCPUs (AMD EPYC).", "r²SCAN single point with band energies (16 atoms, 32 k-points, bands at 154 k-points): 12 s on 16 vCPUs (AMD EPYC).", "r²SCAN single point with band energies (16 atoms, 32 k-points, bands at 7 k-points): 8 s on 4 vCPUs (AMD EPYC).", "Together these used 13 vCPU-minutes."]}}